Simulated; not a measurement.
{"formula": "C7H5Cl2NS", "space_group": "P2_1/c", "property": "band gap", "method": {"name": "HSE06, without phonons or spin–orbit coupling, but for the values that name the coupling", "program": "dft", "known_error": ""}, "notes": ["HSE06's band edges were sought on its k-mesh, at points where the ground state's bands lie at or near their edges, and where its own levels pointed to a narrower gap. So a place that symmetry doesn't fix is usually taken from those bands, and is only rough.", "Coordinates of k are in the reciprocal axes of the conventional cell."], "values": {"band_gap_eV": 3.79, "gap_type": "indirect", "valence_top_at": "near k = (0.34, 0, −0.27)", "conduction_bottom_at": "Γ", "least_direct_gap_eV": 3.82, "least_direct_gap_at": "Γ", "band_gap_with_spin_orbit_eV": 3.79}, "structure": {"cell": {"a": 7.416, "b": 15.575, "c": 7.862, "beta": 115.65}, "sites": [["C", "4e", 0.0066, 0.0437, 0.2834], ["C", "4e", 0.0473, 0.0397, 0.7809], ["C", "4e", 0.0979, 0.6125, 0.3277], ["C", "4e", 0.2103, 0.0559, 0.9549], ["C", "4e", 0.2539, 0.5987, 0.5045], ["C", "4e", 0.3086, 0.5151, 0.5654], ["C", "4e", 0.3134, 0.1975, 0.9144], ["H", "4e", 0.0546, 0.6773, 0.2765], ["H", "4e", 0.1324, 0.0545, 0.4188], ["H", "4e", 0.29, 0.1744, 0.7753], ["H", "4e", 0.3147, 0.1541, 0.159], ["H", "4e", 0.3328, 0.6517, 0.5954], ["N", "4e", 0.2764, 0.1395, 0.0197], ["S", "4e", 0.3953, 0.2037, 0.4795], ["Cl", "4e", 0.0988, 0.6232, 0.8547], ["Cl", "4e", 0.4965, 0.5036, 0.2157]], "relaxed_in": "r²SCAN+rVV10", "starting_structure": "a measured one from the Crystallography Open Database"}, "ground_state": {"method": "r²SCAN+rVV10", "program": "dft", "energy_above_hull_meV_per_atom": 305, "band_gap_eV": 2.93, "magnetic_order": "none"}, "notes_on_the_results": {"notes": ["Spin–orbit coupling doesn't change the gap in r²SCAN on this structure, and so is taken not to change HSE06's.", "The remaining notes are on the crystal's structure and ground state.", "Its volume ends 6% smaller than in the measured structure from which it began. The calculation leaves out thermal and zero-point expansion."]}, "run_times": {"this_property": ["HSE06 single point with band energies (64 atoms, 12 k-points, bands at 7 k-points): 79 s on 32 vCPUs (Intel Xeon).", "r²SCAN single point, 2 runs (64 atoms): 18 s (12 k-points) and 30 s (60 k-points) on 16 vCPUs (Intel Xeon).", "r²SCAN single point with band energies, 3 runs (64 atoms, 12 k-points): from 19 s (bands at 10 k-points) to 38 s (bands at 29 k-points) on 16 vCPUs (Intel Xeon), summing to 81 s.", "r²SCAN+SOC single point with band energies (64 atoms, 12 k-points, with a search for the band edges over many further k-points): 33 s on 16 vCPUs (Intel Xeon).", "Together these used 85 vCPU-minutes.", "Of these, the runs added for a study of the band edges with spin–orbit coupling (methods run: r²SCAN, r²SCAN+SOC) used 43 vCPU-minutes.", "A calculation may also rest on runs that weren't added for it."]}}